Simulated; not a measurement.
{"formula": "Y3MgAg3In2", "space_group": "Amm2", "property": "optical response and colour of a metal", "method": {"name": "r²SCAN", "program": "dft", "known_error": "In our tests on 21 metals, its reflectance near 633 nm missed the measured one by 4 percentage points in the median, but by 19 to 28 in copper, TiN and AuAl₂, and in an earlier test by 38 in VN."}, "notes": ["The spectrum is that of independent particles, without local fields or spin–orbit coupling. The free electrons' damping isn't calculated, but taken as 0.1 eV. The transitions between bands are smeared by 0.1 eV, and their lifetimes, which would smooth peaks and dips, are left out.", "A reflectance is a flat surface's at normal incidence, and the colour is that of its mirror reflection in daylight. They and ε are means over polarisations. The film is free-standing and has that mean ε, and the sunlight is AM1.5G. The sphere is far smaller than the wavelength, and a value for a range is a mean over photon energy.", "r²SCAN puts the filled d bands of Ag too high, so any transitions from them begin too low, in a true metal by some tenths of an eV.", "The lowest plasmon is taken as the first energy at which ε₁ rises through zero with an ε₂ under 2, or under 5 if that zero is sharp. The strongest peak of energy loss can lie far higher. Over 8 eV ε₁ often grazes zero, so the plasmon can be many eV wide, and another zero could have counted. Its energy hasn't been tested against measurement."], "structure": {"cell": {"a": 4.103, "b": 13.32, "c": 7.667}, "sites": [["Y", "2a", 0, 0, 0], ["Y", "4d", 0, 0.2071, 0.3907], ["Mg", "2b", 0.5, 0, 0.3462], ["Ag", "2a", 0, 0, 0.5871], ["Ag", "4e", 0.5, 0.1636, 0.0958], ["In", "4e", 0.5, 0.1276, 0.7171]], "relaxed_in": "r²SCAN", "starting_structure": "a calculated one from the Open Quantum Materials Database"}, "values": {"unscreened_plasma_energy_of_free_electrons_eV": 3.71, "least_unscreened_plasma_energy_over_polarisations_eV": 2.76, "polarisation_of_plasmon_and_onset": "along a", "lowest_plasmon_eV": 11.83, "interband_onset_eV": null, "reflectance_percent": {"450 nm": 50, "550 nm": 53, "633 nm": 58, "650 nm": 58}, "permittivity_at_633_nm": {"ε1": -5.1, "ε2": 19}, "interband_ε2": {"0.5 eV": 55, "0.75 eV": 38, "1 eV": 28, "1.25 eV": 25, "1.5 eV": 22, "2 eV": 17, "3 eV": 11, "5 eV": 5.4}, "plasmonic_quality_−ε1/ε2_at_633_nm": 0.27, "colour_CIELAB": {"L*": 79, "a*": 1, "b*": 4, "C*": 4}, "sunlight_absorbed_by_an_opaque_piece_percent": 41, "daylight_through_a_10_nm_film_percent": 28, "width_of_hyperbolic_range_eV": 0.0, "absorption_of_a_small_sphere_in_water_um2_per_um3": {"400 to 700 nm": 20, "700 to 1350 nm": 5.9}, "mean_interband_ε2_from_800_to_2500_nm": 32}, "ground_state": {"method": "r²SCAN", "program": "dft", "energy_above_hull_meV_per_atom": 7, "magnetic_order": "none"}, "notes_on_the_results": {"notes": ["The free electrons' plasma energy is 3.71 eV (5.1 along a, 2.8 along b and 2.8 along c). The plasmon is given for light polarised along a, where the crystal conducts best. With the transitions between bands, the lowest plasmon lies at 11.83 eV, where that polarisation's ε₁ rises through zero and ε₂, with the free electrons' part, is 0.61.", "For light polarised along a, the ε₂ of the transitions between bands is already over 1 at 0.3 eV, the lowest energy that is looked at, so no onset is given. A clear window, in which it stays under 1 just above the plasmon, is looked for only where the plasmon lies under 5 eV.", "At 633 nm, depending on the polarisation, it reflects 56% along a, 63% along b and 54% along c, a contrast of 9 points.", "The absorption of a small sphere of it in water has no strong, clear peak between 0.5 and 5 eV, but rises to 96 μm² per μm³ by 5 eV. The sphere's plasmon needs ε₁ near −3.5 and a small ε₂.", "From 1.18 eV to 1.81 eV, ε₁ is negative for one polarisation and positive for another, and that is the widest of several such stretches. But to count as hyperbolic it has to be larger in size than ε₂ in both, and no such range is 0.05 eV wide. Within that stretch it comes nearest at 1.68 eV, where ε is −7.5 + 16i along a, 2.6 + 26i along b and −3.0 + 20i along c."]}, "run_times": {"this_property": ["r²SCAN single point with independent-particle optics (9 atoms, 288 k-points, 74 empty bands, k·p interpolation between the k-points): 47 min on 4 vCPUs (AMD EPYC)."]}}